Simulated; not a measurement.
{"formula": "GeSi", "crystal": "ordered SiGe", "space_group": "F-43m", "property": "how much a point defect lowers the lattice thermal conductivity", "of": {"defect": "Au on Si's site", "site": "4c (0.25, 0.25, 0.25)", "charge": -1, "unpaired_electrons": 0, "guest's_distance_from_that_site_in_r²SCAN_Å": 0.0, "masses_amu": {"Au": 197.0, "Si": 28.1}, "1e20_per_cm3_as_percent_of_the_atoms": 0.21}, "series": ["Defects on Si's site in ordered SiGe, at a charge of −1, as scatterers of heat", "Au on Si's site in ordered SiGe, at each charge, as a scatterer of heat", "Au on Si's site in different crystals, at a charge of −1, as a scatterer of heat"], "method": {"programs": "VASP 6.6.1 for the forces, phono3py 4.13 for three-phonon scattering and the Boltzmann equation, FourPhonon 1.3 for four-phonon scattering, and our own scripts for the sum over the three lowest branches, isotope scattering (by Tamura's formula), relaxations, force constants and T-matrix", "steps": ["The defect's spin and starting structure were taken from a separate search of ours in VASP, among several structures. By that search's energies in r²SCAN, set against HSE06's band edges, this is its stable charge for Fermi levels from 0.67 to 1.09 eV above the valence-band top, in a gap of 1.09 eV.", "It was relaxed in r²SCAN in supercells of 64 and 216 sites, and from r²SCAN's structure in HSE06 and in PBEsol in 64, each at that method's own lattice constants, in a uniform background charge. Since one k-point can distort a defect in the small supercell, r²SCAN relaxed it there with 4 symmetric ones, and the force that one alone then leaves was taken out of the other two methods' relaxations. Its distances and stretching constants are given for the large supercell in r²SCAN, and for the small one in the other two.", "In each of those, force constants were calculated for the guest and its first neighbours, and for any far-moved or spin-bearing atoms and their neighbours, by moves of ±0.02 Å, with symmetry used for equivalent atoms. In r²SCAN's small supercell that was done for the nearest 17 atoms, out to about the second neighbours, and every method takes the outer ones' part from there. HSE06 and PBEsol take the change from the small supercell to the large one from r²SCAN. Further out, to about 11 Å, the change in the force constants comes from the defect's strain and the pure crystal's third-order constants.", "Each phonon's rate of scattering is the T-matrix's, which holds to all orders for one defect in an endless crystal (after Mingo and others, 2010). It's averaged over the defect's orientations, multiplied by the concentration, and added to the phonon's other rates. A rate that is given for a frequency is a weighted mean over the phonons within about 12% of it, each scaled to it as the fourth power (or within about 20% and as the square, for the pure crystal's). So near a sharp resonance it can be far from the rate at that very frequency. Mass and bonds interfere, so their separate parts don't add up to the whole. A resonance here is a frequency at which one scattering channel's phase shift rises through an odd multiple of π/2, where that channel scatters as strongly as it can. It may be sharp or very broad, and is counted only if the shift goes on by at least 0.1π before it falls back. The shifts are found with the crystal's spectrum smoothed over about 0.2% of its highest frequency, so a resonance that needs a sharper feature of that spectrum, such as a flat band's edge, isn't counted. In 200 tests on coarser grids of frequencies and wavevectors, 96% gave the same result within 3%. In the others the lowest resonance moved by up to 60%, or was found on only one grid.", "The pure crystal was relaxed in each method, at 0 K and with no thermal expansion. HSE06's was relaxed in r²SCAN with the hybrid's change in the forces and stress added, as found in a supercell of 64 atoms.", "Its harmonic force constants come from moving each atom by ±0.02 Å, in r²SCAN in a supercell of 216 atoms. HSE06's and PBEsol's are those, plus the method's own difference from r²SCAN in 64 atoms. Each supercell has one k-point, away from Γ, and a cutoff of 420 eV. The host's Ge has its d shell in the PAW core. The dipoles' long-range part has VASP's Born charges in PBEsol, and the electronic permittivity in r²SCAN from our DFT code.", "Its third- and fourth-order constants were fitted to the forces in small, randomly shaken supercells, in r²SCAN and in PBEsol. HSE06 has no fit of its own. It takes r²SCAN's, with the third order multiplied by 1.01, the ratio of the two methods' cubic forces in one shaken supercell.", "The conductivity is the lattice's alone, with three-phonon, four-phonon and natural isotope scattering, and is a mean over directions unless one is named. Relaxation times were summed over a mesh of 29,791 wavevectors, except in the three lowest branches, which our own script summed over 6,000 distinct ones that crowd towards Γ. There the three- and four-phonon rates are interpolated, with the three-phonon ones near Γ calculated on meshes two and four times as fine. For longer waves than were calculated, both are taken to fall as the square of the frequency. What the full solution of the Boltzmann equation adds to the relaxation times' result was taken from a mesh of 9,261 wavevectors, and the tunnelling between branches was added."], "known_error": "This method missed our pass mark against measurements at 300 K. For 11 impurities that give few free carriers, r²SCAN's added thermal resistivity is typically off by a factor of 1.6, either way, where the mark was 1.5. The worst three are off by 2.5 to 3, and the conductivity itself typically by 22%. Of 21 pairs of their samples that differ clearly, 15 are in the right order. A twelfth impurity gave no result. It's much worse for dopants that give free carriers. For five in Si, 3C-SiC and GaN, the measured added resistivity is typically four times r²SCAN's, and can be far more, probably because the carriers' own scattering is left out. So these values aren't those of a crystal with that many free carriers. The change in the force constants is cut off beyond the nearest atoms, in every method alike. Against r²SCAN's own forces for a frozen sound wave, on ten dopants, that put the bonds' part of the scattering off by about 10% in the middle of the acoustic band, and by a typical factor of 1.5 (2.7 at worst) at the lowest frequencies tested, either way. Against published calculations of 12 defects, r²SCAN's added resistivity is within 40% for nine. For three shallow dopants it's about two to four times smaller than theirs, which we haven't explained."}, "results": {"r²SCAN": {"mean_conductivity_at_300_K_without_free_carriers_W_per_m_K": {"pure": 128, "1e17 per cm³": 124, "1e18 per cm³": 106, "1e19 per cm³": 68.5, "1e20 per cm³": 29.8, "1e21 per cm³": 10.2}, "defects_per_cm3_that_lower_it_by": {"a tenth": 4.3e+17, "half": 1.3e+19}, "with_1e20_defects_per_cm3": {"fall_at_300_K_percent": 77, "added_thermal_resistivity_at_300_K_m_K_per_kW": 26, "conductivity_at_300_K_with_part_of_the_scattering_W_per_m_K": {"the change of mass alone": 43.3, "the change of the bonds alone": 38.8}, "other_conductivities_W_per_m_K": {"at 200 K": {"pure": 194, "with_defects": 40.5}, "at 400 K": {"pure": 95.0, "with_defects": 24.7}, "at 600 K": {"pure": 61.1, "with_defects": 19.2}, "with boundaries that limit free paths to 20 nm, at 300 K": {"pure": 10.5, "with_defects": 6.66}, "with boundaries that limit free paths to 100 nm, at 300 K": {"pure": 29.5, "with_defects": 11.7}, "with boundaries that limit free paths to 1000 nm, at 300 K": {"pure": 73.1, "with_defects": 16.6}}, "below_which_half_of_the_heat_is_carried_by_relaxation_times_at_300_K": {"frequency_THz": {"pure": 2.1}, "free_path_nm": {"pure": 780}}, "mean_scattering_rates_of_phonons_at_300_K_per_ns": {"0.5 THz": {"by_the_defects": 0.16, "by_their_mass_alone": 0.057, "by_their_bonds_alone": 0.088, "in_the_pure_crystal": 0.74}, "1 THz": {"by_the_defects": 4.7, "by_their_mass_alone": 1.3, "by_their_bonds_alone": 1.8, "in_the_pure_crystal": 1.9}, "1.5 THz": {"by_the_defects": 290, "by_their_mass_alone": 14, "by_their_bonds_alone": 17, "in_the_pure_crystal": 2.6}, "2 THz": {"by_the_defects": 160, "by_their_mass_alone": 190, "by_their_bonds_alone": 130, "in_the_pure_crystal": 4.0}, "3 THz": {"by_the_defects": 110, "by_their_mass_alone": 55, "by_their_bonds_alone": 110, "in_the_pure_crystal": 22}, "4 THz": {"by_the_defects": 90, "by_their_mass_alone": 38, "by_their_bonds_alone": 74, "in_the_pure_crystal": 33}}}, "lowest_resonance": {"frequency_THz": 1.5}, "the_guest's_neighbours": [{"to": "4 Ge", "distance_Å": 2.45, "stretching_constant_eV_per_Å2": 6.7}], "Si's_neighbours_in_the_pure_crystal": [{"to": "4 Ge", "distance_Å": 2.4, "stretching_constant_eV_per_Å2": 7.3}], "principal_stiffnesses_against_moving_that_atom_alone_eV_per_Å2": {"Au": [7.2, 11.2, 11.2], "Si in the pure crystal": [13.1, 13.1, 13.1]}}, "HSE06": {"mean_conductivity_at_300_K_without_free_carriers_W_per_m_K": {"pure": 133, "1e17 per cm³": 130, "1e18 per cm³": 111, "1e19 per cm³": 71.6, "1e20 per cm³": 31.2, "1e21 per cm³": 10.7}, "defects_per_cm3_that_lower_it_by": {"a tenth": 4.6e+17, "half": 1.3e+19}, "with_1e20_defects_per_cm3": {"fall_at_300_K_percent": 77, "added_thermal_resistivity_at_300_K_m_K_per_kW": 25, "conductivity_at_300_K_with_part_of_the_scattering_W_per_m_K": {"the change of mass alone": 46.1, "the change of the bonds alone": 40.5}, "other_conductivities_W_per_m_K": {"at 200 K": {"pure": 203, "with_defects": 42.6}, "at 400 K": {"pure": 99.5, "with_defects": 25.9}, "at 600 K": {"pure": 64.4, "with_defects": 20.1}, "with boundaries that limit free paths to 20 nm, at 300 K": {"pure": 10.7, "with_defects": 6.78}, "with boundaries that limit free paths to 100 nm, at 300 K": {"pure": 30.5, "with_defects": 11.9}, "with boundaries that limit free paths to 1000 nm, at 300 K": {"pure": 75.5, "with_defects": 16.8}}, "below_which_half_of_the_heat_is_carried_by_relaxation_times_at_300_K": {"frequency_THz": {"pure": 2.2}, "free_path_nm": {"pure": 810}}, "mean_scattering_rates_of_phonons_at_300_K_per_ns": {"0.5 THz": {"by_the_defects": 0.16, "by_their_mass_alone": 0.055, "by_their_bonds_alone": 0.093, "in_the_pure_crystal": 0.68}, "1 THz": {"by_the_defects": 5.0, "by_their_mass_alone": 1.2, "by_their_bonds_alone": 2.0, "in_the_pure_crystal": 1.9}, "1.5 THz": {"by_the_defects": 280, "by_their_mass_alone": 13, "by_their_bonds_alone": 19, "in_the_pure_crystal": 2.6}, "2 THz": {"by_the_defects": 160, "by_their_mass_alone": 180, "by_their_bonds_alone": 150, "in_the_pure_crystal": 3.8}, "3 THz": {"by_the_defects": 110, "by_their_mass_alone": 55, "by_their_bonds_alone": 110, "in_the_pure_crystal": 22}, "4 THz": {"by_the_defects": 92, "by_their_mass_alone": 38, "by_their_bonds_alone": 76, "in_the_pure_crystal": 30}}}, "lowest_resonance": {"frequency_THz": 1.4}, "the_guest's_neighbours": [{"to": "4 Ge", "distance_Å": 2.45, "stretching_constant_eV_per_Å2": 6.7}], "Si's_neighbours_in_the_pure_crystal": [{"to": "4 Ge", "distance_Å": 2.4, "stretching_constant_eV_per_Å2": 7.7}], "principal_stiffnesses_against_moving_that_atom_alone_eV_per_Å2": {"Au": [6.9, 11.6, 11.6], "Si in the pure crystal": [13.5, 13.5, 13.5]}}, "PBEsol": {"no_result": "Relaxed in PBEsol, in the small supercell, its highest filled level lies only 0.06 eV below the lowest empty one of that spin. Its vibrations would then mix those levels, which force constants don't describe."}}, "agreement": "At 300 K, 1e20 of these defects per cm³ lower the mean conductivity by 77% in r²SCAN and 77% in HSE06. So the methods agree closely on the added resistivity, whose largest value is 1.05 times the smallest. Beside that of the Si that it replaces, the guest's mean stiffness is 25% lower in r²SCAN and 25% lower in HSE06. In r²SCAN and HSE06 the changes of mass and of the bonds scatter about equally. The lowest resonance is at 1.5 THz in r²SCAN and 1.4 THz in HSE06.", "structure": {"host": {"cell_in_Å": {"r²SCAN": {"a": 5.553}, "HSE06": {"a": 5.546}, "PBEsol": {"a": 5.56}}, "sites_in_r²SCAN": [["Ge", "4a", 0.0, 0.0, 0.0], ["Si", "4c", 0.25, 0.25, 0.25]], "starting_structure": "a calculated one from the Materials Project"}, "the_guest's_place_in_r²SCAN_as_fractions_of_the_cell": [0.25, 0.25, 0.25], "nearby_atoms_in_r²SCAN_in_Å_from_the_guest_with_x_along_a_and_y_in_the_plane_of_a_and_b": [["Au", 0.0, 0.0, 0.0], ["Ge", -1.28, -1.48, -1.48], ["Ge", 1.29, 1.48, -1.48], ["Ge", 1.29, -1.48, 1.48], ["Ge", -1.28, 1.48, 1.48], ["Si", 2.72, 2.77, -0.03], ["Si", -2.72, -2.77, -0.03], ["Si", -2.72, -0.03, -2.77], ["Si", 2.72, -0.03, 2.77], ["Si", 2.72, -2.77, 0.03], ["Si", 2.72, 0.03, -2.77], ["Si", -2.72, 2.77, 0.03], ["Si", -2.72, 0.03, 2.77], ["Si", -0.01, 2.86, -2.86], ["Si", -0.01, -2.86, 2.86], ["Si", 0.01, -2.86, -2.86], ["Si", 0.01, 2.86, 2.86]]}, "notes": {"on all the methods": ["These values are for this defect alone, spread at random, with no clusters or precipitates. The higher concentrations may be far more than the crystal can dissolve.", "A charged defect comes with free carriers or with other defects that balance its charge, and their own scattering is left out, as is any heat that carriers conduct. For a shallow dopant, the free carriers can scatter more than the dopant does.", "Spin–orbit coupling is left out.", "In r²SCAN, the added resistivity at 1e20 per cm³ changes by 2% without the finest mesh of wavevectors, by relaxation times, and by 1.1% if the second neighbours' own force constants come from the strain alone.", "The real material's atoms are disordered, which scatters phonons strongly. This ordered model conducts much better, so a defect lowers its conductivity by a larger share.", "The pure crystal's own force constants and scattering rates were calculated once beforehand, in 105 core-hours, which the runs below leave out.", "VASP prints its BRMIX warning once in a charged cell's first, rough run, since that starts from neutral atoms' density. That one is harmless."], "on r²SCAN": ["Its highest filled level lies only 0.33 eV below the lowest empty one of that spin. The force constants are sensitive to that gap, and phonons may also scatter by exciting the electrons, which is left out.", "Left free, it lost some of the symmetry of r²SCAN's structure in the small supercell, but gained only 17 meV by that. The single k-point lacks that symmetry too and is the likely cause, so it was relaxed again with the symmetry held, and that is the structure used."], "on HSE06": ["Force constants that should be equal differ from their mean by up to 0.87 eV/Å², or 6.5% of a host atom's stiffness, so they are rough."]}, "run_times": ["r²SCAN relaxation in VASP, 3 runs (64 to 216 atoms): 404 to 1,338 s each on 32 vCPUs (AMD EPYC).", "r²SCAN relaxation in VASP (64 atoms): 70 s on 16 vCPUs (AMD EPYC).", "r²SCAN force constants in VASP, 2 runs (64 atoms): 682 to 2,370 s each on 16 vCPUs (AMD EPYC).", "the change in the force constants, and the supercell's stability, 6 runs: 2 to 3 s each on 4 vCPUs (AMD EPYC, Intel Xeon).", "r²SCAN force constants in VASP, 5 runs (216 atoms): 994 to 2,552 s each on 32 vCPUs (AMD EPYC).", "the T-matrix, and the Boltzmann equation in phono3py, 2 runs: 353 to 413 s each on 16 vCPUs (AMD EPYC).", "the scattering's phase shifts, for any resonances, 2 runs: 69 to 70 s each on 16 vCPUs (Intel Xeon).", "HSE06 relaxation in VASP (64 atoms): 651 s on 16 vCPUs (AMD EPYC).", "HSE06 force constants in VASP, 2 runs (64 atoms): 1,298 to 1,389 s each on 16 vCPUs (Intel Xeon).", "PBEsol relaxation in VASP, 2 runs (64 atoms): 65 to 80 s each on 16 vCPUs (AMD EPYC, Intel Xeon)."]}